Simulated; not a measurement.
{"formula": "RbSrZnCl5", "space_group": "C2/c", "property": "effective masses", "method": {"name": "r²SCAN+rVV10 without spin–orbit coupling or phonons, as the bare bands' conductivity masses, averaged over each edge's carriers at 300 K", "program": "The DFT code and BoltzTraP2 26.3.1", "known_error": "We have no test on bands as narrow as its holes', whose masses depend strongly on the functional, and whose real carriers often hop as small polarons, while in our tests the electrons' masses of 12 semiconductors were 8% off HSE06's."}, "notes": ["A carrier's mass is the harmonic mean over directions.", "The distance to the next band is the least at one k-point, among the states within 0.1 eV of the edge.", "A density-of-states mass gives the effective density of states at 300 K, and can lie under the conductivity mass where a band isn't parabolic.", "The remaining notes are on the crystal's structure and ground state.", "The gap of a halide in r²SCAN+rVV10 is typically 25 to 35% too narrow, by our tests."], "structure": {"cell": {"a": 9.032, "b": 12.286, "c": 9.808, "beta": 112.86}, "sites": [["Rb", "4e", 0, 0.3556, 0.25], ["Sr", "4a", 0, 0, 0], ["Zn", "4e", 0, 0.6852, 0.25], ["Cl", "4e", 0, 0.1021, 0.25], ["Cl", "8f", 0.1232, 0.2109, 0.6344], ["Cl", "8f", 0.17, 0.423, 0.9341]], "relaxed_in": "r²SCAN+rVV10", "starting_structure": "a calculated one from the Alexandria database"}, "values": {"electron_mass_mₑ": 0.48, "electron_masses_by_direction_mₑ": {"along b": 0.45, "at 11° from the normal to the bc plane": 0.46, "at 11° from c": 0.53}, "electron_density_of_states_mass_mₑ": 0.47, "effective_density_of_conduction_states_at_300_K_per_cm3": 8.1e+18, "conduction_bottom_at": "Γ", "distance_to_the_next_conduction_band_eV": 1.03, "hole_mass_mₑ": 7.7, "hole_masses_by_direction_mₑ": {"at 14° from [101]": 5.4, "at 9° from [10−1]": 7.5, "along b": 14}, "hole_density_of_states_mass_mₑ": 6.3, "effective_density_of_valence_states_at_300_K_per_cm3": 4e+20, "valence_top_at": "Γ", "distance_to_the_next_valence_band_eV": 0.0}, "ground_state": {"method": "r²SCAN+rVV10", "program": "dft", "energy_above_hull_meV_per_atom": 56, "magnetic_order": "none"}, "run_times": {"this_property": ["r²SCAN+rVV10 single point with band energies, 5 runs (16 atoms, 3×3×3 k-mesh): from 15 s (bands at 131 k-points) to 46 s (bands at 320 k-points) on 16 vCPUs (Intel Xeon), summing to 2.2 min.", "BoltzTraP2, band interpolation and Boltzmann transport (16 atoms, 12 bands, 325 irreducible k-points): 5 s on 4 vCPUs (AMD EPYC).", "Together these used 36 vCPU-minutes."]}}